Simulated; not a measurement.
{"formula": "Ta3N5", "space_group": "Cmcm", "property": "the optical frequencies, with the atoms that move in each", "method": {"name": "lattice dynamics at Γ, starting from the crystal as relaxed in HSE06+D3", "program": "our DFT code", "run_in": "HSE06+D3", "as_run": ["Our DFT code calculated the vibrations at Γ by perturbation theory in HSE06+D3, for the relaxed crystal. The force constants come from a coarser k-mesh than usual, and are corrected by the change that r²SCAN shows between the two."], "in_general": "The harmonic frequencies at the zone centre of the primitive cell are calculated in the ground state's own method and magnetic order, for a metal or an insulator. They leave out the longitudinal shift, anharmonicity and the rest of the zone, so they can't show that a crystal is stable. Against 15 or more crystals' measurements, r²SCAN's and HSE06's highest frequency was typically 2 or 3% off, more if soft. Our DFT code gives the force constants, or VASP the forces on displaced atoms, from which our own scripts take them. The scripts impose the crystal's symmetry and the acoustic sum rule, and find the modes."}, "notes": ["Our DFT code calculated the vibrations at Γ by perturbation theory in HSE06+D3, for the relaxed crystal. The force constants come from a coarser k-mesh than usual, and are corrected by the change that r²SCAN shows between the two."], "structure": {"cell": {"a": 3.848, "b": 10.179, "c": 10.201}, "sites": [["Ta", "4c", 0, 0.1968, 0.25], ["Ta", "8f", 0, 0.1336, 0.56], ["N", "4c", 0, 0.7635, 0.25], ["N", "8f", 0, 0.0469, 0.1191], ["N", "8f", 0, 0.3078, 0.0738]], "relaxed_in": "HSE06+D3", "starting_structure": "a measured one from the Crystallography Open Database"}, "values": {"lowest_optical_vibration_at_Γ_in_cm⁻¹": 91, "highest_vibration_at_Γ_without_the_longitudinal_shift_in_cm⁻¹": 936}, "notes_on_the_results": {"notes": ["Optical vibrations at Γ in cm⁻¹, each with the element that has the largest share of its kinetic energy: 91 (92% Ta), 92 (96% Ta), 96 (93% Ta), 107 (99% Ta), 109 (97% Ta), 127 (99% Ta), 128 (99% Ta), 133 (97% Ta), 148 (99% Ta), 164 (94% Ta), 172 (100% N), 179 (91% Ta), 193 (97% Ta), 212 (95% Ta), 241 (95% N), 243 (97% Ta), 279 (95% N), 283 (97% Ta), 298 (88% N), 303 (95% N), 341 (92% N), 344 (94% N), 420 (95% N), 427 (96% N), 491 (96% N), 499 (94% N), 520 (98% N), 537 (98% N), 542 (97% N), 549 (100% N), 569 (97% N), 575 (97% N), 581 (97% N), 614 (99% N), 622 (98% N), 629 (99% N), 641 (100% N), 723 (96% N), 725 (99% N), 736 (99% N), 776 (99% N), 815 (99% N), 893 (98% N), 906 (98% N), 936 (100% N). In a polar crystal these are the transverse frequencies.", "Each element's frequency in cm⁻¹, if one of its atoms moved in every primitive cell, all in step, with the other atoms held, as a root mean square over sites and directions: Ta 183 and N 586. That leaves out the forces between an atom and its own copies, the nearest 3.8 Å away, so an atom that moved alone could be far faster. The root mean square of all the frequencies at Γ, with the three acoustic ones as zero, is 476 cm⁻¹."]}, "run_times": {"this_calculation": ["Our DFT code, HSE06+D3 DFPT Γ-point phonons with their ground state (16 atoms, 24 k-points): 10 min on 16 vCPUs (AMD EPYC).", "Our DFT code, r²SCAN DFPT Γ-point phonons with their ground state, 2 runs (16 atoms): 72 s (24 k-points) and 2.1 min (80 k-points) on 16 vCPUs (AMD EPYC).", "Together these used 3.6 vCPU-hours."]}}